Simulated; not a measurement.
{"formula": "C8H7ClFNO", "space_group": "Cc", "property": "refractive index and optical absorption", "method": {"name": "r²SCAN+rVV10 by independent particles, moved to HSE06's gap, without excitons, local fields, phonons or spin–orbit coupling", "program": "dft", "known_error": "In our tests on three crystals of molecules or rare-gas atoms the refractive index was 6 to 9% too high, partly because their relaxed cells are denser than the measured ones."}, "notes": ["Local fields, which are strong in a molecule or a molecular ion, would lower the index most along its bonds, and can halve the birefringence, though they hardly changed a carbonate's.", "The onsets rest on HSE06's gap, which is too narrow in such crystals, and leave out excitons, which lower a real edge and so take back much of that error, or reverse it. In our two tests, that gap lay 0.3 and 0.4 eV above the measured edge of absorption.", "Coordinates of k are in the reciprocal axes of the conventional cell.", "The remaining notes are on the crystal's structure and ground state.", "In a crystal of molecules, the gap in r²SCAN+rVV10 was typically 35 to 45% narrower than by G₀W₀ in our tests."], "values": {"refractive_index_at_long_wavelengths": 1.74, "electronic_permittivity": 3.02, "refractive_index_at_589_nm": 1.78, "refractive_index_at_589_nm_by_polarisation": {"at 42° from a": 1.59, "along b": 1.85, "at 47° from c": 1.89}, "birefringence_at_long_wavelengths": 0.262, "birefringence_at_589_nm": 0.29, "abbe_number": 23, "onset_of_direct_absorption_at_1_per_μm_eV": 4.64, "onset_above_band_gap_eV": 0.01, "onset_of_direct_absorption_at_10_per_μm_eV": 4.69, "direct_absorption_at_589_nm_per_μm": 0, "efficiency_of_an_ideal_solar_cell_0.5_μm_thick_by_direct_absorption_percent": 0.0}, "structure": {"cell": {"a": 4.595, "b": 20.03, "c": 8.528, "beta": 94.88}, "sites": [["C", "4a", 0, 0.0221, 0], ["C", "4a", 0.0283, 0.1215, 0.8502], ["C", "4a", 0.0849, 0.2586, 0.5021], ["C", "4a", 0.1837, 0.1987, 0.4104], ["C", "4a", 0.2252, 0.043, 0.1064], ["C", "4a", 0.2608, 0.1435, 0.9537], ["C", "4a", 0.3575, 0.1043, 0.0833], ["C", "4a", 0.3959, 0.4393, 0.3732], ["H", "4a", 0.0379, 0.3794, 0.6634], ["H", "4a", -0.0017, 0.166, 0.3781], ["H", "4a", 0.2765, 0.2148, 0.3031], ["H", "4a", 0.2177, 0.457, 0.2929], ["H", "4a", 0.2973, 0.0115, 0.2053], ["H", "4a", 0.3298, 0.2213, 0.8032], ["H", "4a", 0.4544, 0.3479, 0.2496], ["O", "4a", 0.1711, 0.2704, 0.6401], ["N", "4a", 0.3925, 0.2037, 0.9139], ["Cl", "4a", 0.4532, 0.1506, 0.5204], ["F", "4a", 0.3764, 0.4617, 0.0187]], "relaxed_in": "r²SCAN+rVV10", "starting_structure": "a measured one from the Crystallography Open Database"}, "ground_state": {"method": "r²SCAN+rVV10", "program": "dft", "energy_above_hull_meV_per_atom": 285, "magnetic_order": "none"}, "notes_on_the_results": {"notes": ["Every transition is moved up by 0.81 eV, which makes the least direct gap 4.64 eV, as in HSE06. That is also its band gap, to within 0.02 eV.", "The transition across r²SCAN+rVV10's least direct gap, at a point near k = (0.46, 0, 0), is weak: its Kane energy 2|p|²/m is 0.88 eV, as a mean over polarisations. The first transition at that point whose mean Kane energy is 1 eV or more lies 0.42 eV higher. But absorption is strong just above that gap, so the transition across the least direct gap doesn't describe the edge.", "The polarisations' onsets lie close together: their spread, from where one reaches 1 per μm to where all do, is 0.05 eV.", "Up to 12 eV, the mean ε₂, smoothed by 0.1 eV, has 5 peaks, of which the lowest in energy and the most prominent are 6.5 at 5.0 eV, 2.9 at 6.1 eV, 2.0 at 7.4 eV and 3.8 at 11.2 eV.", "The remaining notes are on the crystal's structure and ground state.", "Its volume ends 7% smaller than in the measured structure from which it began. The calculation leaves out thermal and zero-point expansion."]}, "run_times": {"this_property": ["HSE06 single point with band energies (38 atoms, 20 k-points, bands at 6 k-points): 37 s on 16 vCPUs (Intel Xeon).", "r²SCAN+rVV10 single point with independent-particle optics (38 atoms, 48 k-points, 12-point k-mesh for the optics, 158 bands, k·p interpolation between the k-points): 16 s on 16 vCPUs (AMD EPYC).", "r²SCAN+rVV10 single point with independent-particle optics (38 atoms, 48 k-points, 1 k-point for the optics, 59 empty bands): 29 s on 16 vCPUs (Intel Xeon).", "Together these used 22 vCPU-minutes."]}}